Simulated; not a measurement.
{"fragment": "CH3CC", "formula": "C3H3", "face": "NiSi(111)", "about": "Part of a network of reactions for the thermal atomic layer deposition of NiSi on itself. The slab was cut from the crystal at rev-vdW-DF2's lattice (a = 5.156, b = 3.364, c = 5.600 Å), and is 8.2 Å thick, with its lowest 57% of atoms held and Ni and Si outermost. In rev-vdW-DF2 it had the lowest surface energy, by only 1 to 3%, of 39 endings of 9 low-index faces that aren't polar, each in its smallest cell, at chemical potentials midway between those of the film's equilibria with its two neighbouring solids. In rev-vdW-DF2's tests of this slab with Cl, CO and an adatom, a finer k-mesh than the energies' moved an energy of adsorption by up to 0.01 eV (0.8%), a wider cell (where the site was the same) by 0.009 eV (0.7%), and more held layers by 0.03 eV (2.3%), where the percentages are of those energies' mean size.", "method": "Plane-wave PAW DFT. rev-vdW-DF2 made the structures and vibrations, from starts that learned potentials proposed, and r²SCAN+rVV10, optB88-vdW and RPBE are single points on those structures. optB88-vdW is close kin to rev-vdW-DF2, so their agreement shows little, and RPBE has no dispersion, so it binds large fragments too weakly. A star marks what is adsorbed. Each fragment is alone in its cell on a clean face, where a film that grows is crowded and rough. Energies are electronic, with no zero-point energy unless they say so. The slab is Ni42Si48, with its lowest 51 atoms held, in a cell of 1.16 nm² by 25 Å, with a dipole correction. Its k-mesh is 2×2 shifted for structures and 3×3 shifted for energies, which are extrapolated from a Gaussian smearing of 0.2 eV. Each energy had a search for lower electronic states. rev-vdW-DF2's also tested for a magnet, and the other methods have spin only where it found one. Free molecules and solids were relaxed in rev-vdW-DF2 too, in cells and meshes of their own, and each method has one cutoff for them and the slab. Atoms count as bonded within 1.22 times the sum of their covalent radii plus 0.1 Å, and hollows of different stacking aren't told apart. Wavenumbers are with the slab held still, so by the reduced mass the stretch of a bond to one of its atoms is too low, by up to about half where that atom is much the lighter.", "search": "The learned potential PET-MAD relaxed 112 starts, which were made by docking it at random sites. It then tried 64 changes to the lowest. Another learned potential relaxed 144 more starts. DFT relaxed 5 of the proposed structures.", "known_errors": ["Against 9 binding energies of H, O and small molecules on Ru, Rh and Ir, derived from measurements, the mean absolute error was 0.33 eV (29% of the mean size) in rev-vdW-DF2, 0.49 (43%) in r²SCAN+rVV10, 0.33 (29%) in optB88-vdW and 0.29 (25%) in RPBE. In rev-vdW-DF2, all of them were too strong. RPBE's error is mostly that of NH₃ and two alkanes, which it binds too weakly or not at all. In rev-vdW-DF2, 7 differences between them of over 0.2 eV (0.61 on average) were 25% off, and 100% had the right sign. So rev-vdW-DF2 missed our pass mark (0.2 eV and 25%, with differences under 50% off and 85% right in sign). Trends between faces are barely tested. No measured case had a halogen, a precursor or a large ligand, or was on Mo or a compound.", "A random 75 early fragments were searched again, about three times as hard and from another seed. In rev-vdW-DF2 that found a state over 0.1 eV lower (3% of a mean formation energy) in 6 of them, by at most 0.8 eV. The larger ones among them had had about 50 to 65 starts on PET-MAD, where later ones have 112."], "formation_energy_eV": {"reaction": "3 CH4(g) → CH3CC* + 4.5 H2(g)", "rev-vdW-DF2": 3.43, "r²SCAN+rVV10": 3.73, "optB88-vdW": 3.45, "RPBE": 4.36, "range": "0.93 eV, 25% of their mean size (0.30 eV without RPBE)", "signs": "agree"}, "in_rev-vdW-DF2": {"bonded": "C to 1 Ni and 2 Si; C to 1 Ni and 1 Si", "bonds_to_the_slab_Å": {"C1–Si(s)": [1.87, 1.91], "C1–Ni(s)": [2.2], "C2–Si(s)": [1.93], "C2–Ni(s)": [2.08]}, "own_bonds_Å": {"C1–C2": 1.41, "C2–C3": 1.5, "C3–H4": 1.1, "C3–H5": 1.1, "C3–H6": 1.1}, "bader_charge_e": -2.0, "bader_charges_e": {"C1": -1.39, "C2": -0.7, "C3": 0.04, "H4": 0.02, "H5": 0.02, "H6": 0.0}, "work_function_eV": {"clean": 4.92, "with_it": 4.67}, "d_band_centre_of_the_bonded_atoms_when_clean_eV": -1.9, "largest_move_of_a_slab_atom_Å": 0.67, "wavenumbers_cm-1": "136 180 217 324 353 419 555 625 933 984 1054 1302 1345 1415 1420 2914 2975 2994", "poses_and_their_eV_above_it_on_the_structures_mesh": [["C to 1 Ni and 2 Si; C to 1 Ni and 1 Si", 0.0], ["C to 1 Ni and 2 Si; C to 1 Ni and 1 Si", 0.11], ["C to 1 Ni and 2 Si; C to 1 Si", 0.16], ["C to 1 Ni and 2 Si; C to 2 Si", 0.19], ["C to 1 Ni and 1 Si (×2)", 0.29]], "structure_Å": "C1 0.00 0.00 0.56; C2 -1.07 -0.75 1.08; C3 -1.76 -0.50 2.40; H4 -1.93 0.58 2.55; H5 -1.11 -0.85 3.21; H6 -2.72 -1.03 2.47; Ni(s) -1.86 0.21 -0.59; Si(s) 0.08 1.68 -0.27; Si(s) 1.46 -0.82 -0.35; Si(s) -1.31 -2.21 -0.15"}, "run_times": ["a search for a fragment's poses with the learned potential PET-MAD (96 atoms): 553 s on 16 vCPUs (AMD EPYC).", "relaxations with a learned potential, and not DFT (96 atoms): 27 s on one shared H100.", "rev-vdW-DF2 relaxation of a slab, 6 runs (90 to 96 atoms): 40 to 149 s each on 16 vCPUs (AMD EPYC, Intel Xeon).", "rev-vdW-DF2 single point on a slab, with a search for lower electronic states, 3 runs (90 to 96 atoms): 27 to 483 s each on 16 vCPUs (AMD EPYC).", "r²SCAN+rVV10 single point on a slab, with a search for lower electronic states, 2 runs (90 to 96 atoms): 126 to 201 s each on 16 vCPUs (AMD EPYC).", "optB88-vdW single point on a slab, with a search for lower electronic states, 2 runs (90 to 96 atoms): 44 to 82 s each on 16 vCPUs (AMD EPYC).", "RPBE single point on a slab, with a search for lower electronic states, 2 runs (90 to 96 atoms): 29 to 67 s each on 16 vCPUs (AMD EPYC).", "rev-vdW-DF2 force constants of an adsorbate by finite differences in the DFT code (96 atoms): 902 s on 16 vCPUs (AMD EPYC)."]}